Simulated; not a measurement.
{"formula": "PbBrF", "space_group": "P4/nmm", "property": "relaxed structure and ground state", "method": {"name": "r²SCAN", "program": "VASP 6.6.1", "in_general": "The crystal is relaxed with density functional theory in VASP, a plane-wave PAW code, using r²SCAN, a meta-GGA functional, with spin. DFT starts from a learned potential's guess (PET-MAD or PET-OMat) where that lies near the starting structure, and from the starting structure too where the guess goes far. A few collinear magnetic orders are tried wherever a moment survives, and the relaxation keeps the starting symmetry unless such an order lowers it. All this is at 0 K, for perfectly ordered crystals, without zero-point energy, spin–orbit coupling, a Hubbard U or long-range dispersion forces. VASP gives the energies, forces and stresses, and our own optimiser moves the atoms and the cell, with the stress corrected for the finite cutoff.", "caveats": ["Spin–orbit coupling, which is left out, may narrow this gap. In our tests on 186 insulators with lead, pooled over methods from PBE and r²SCAN to hybrids and G₀W₀, it took 0.3 eV off the gap in the median, and up to 1.4."]}, "values": {"volume_Å3_per_atom": 22.51, "density_g_per_cm3": 7.53, "formation_energy_eV_per_atom": -1.864, "cohesive_energy_eV_per_atom": 3.52, "band_gap_eV": 2.97, "least_direct_gap_eV": 2.97, "magnetic_order": "none"}, "structure": {"origin_choice": 2, "cell": {"a": 4.179, "c": 7.733}, "sites": [["Pb", "2c", 0.25, 0.25, 0.189], ["Br", "2c", 0.25, 0.25, 0.6532], ["F", "2a", 0.75, 0.25, 0]], "relaxed_in": "r²SCAN", "starting_structure": "a measured one from the Crystallography Open Database", "before_relaxation": {"space_group": "P4/nmm", "origin_choice": 2, "cell": {"a": 4.18, "c": 7.59}, "sites": [["Pb", "2c", 0.25, 0.25, 0.195], ["Br", "2c", 0.25, 0.25, 0.65], ["F", "2a", 0.75, 0.25, 0]]}}, "measured": ["Measured at an unlisted temperature: a = 4.180 Å and c = 7.590 Å (Bannister, Mineralogical Magazine and Journal of the Mineralogical Society, 1935; COD 9011785). Cells that old were often given in kX units, and so may be 0.2% too short. The relaxed volume is 1.8% larger. In the measured cell, the relaxed fractional coordinates put every atom within 0.05 Å of its measured place."], "notes_on_the_results": {"notes": ["Relaxed PbBrF: space group P4/nmm, 6 atoms in the primitive cell, 22.51 Å³ per atom, 7.53 g/cm³", "Neighbours: Pb has 4 F at 2.55 Å and 5 Br (4 at 3.20 and 1 at 3.59 Å) [1 more Br at 4.14 Å]. Br has 5 Pb (4 at 3.20 and 1 at 3.59 Å). F has 4 Pb at 2.55 Å.", "Formation energy: −1.864 eV per atom, from fcc Pb (space group Fm-3m), solid Br₂ (space group Cmce) and F₂ molecules.", "Magnetism: no moments survive from a start with parallel spins.", "Band gap (r²SCAN): 2.97 eV, direct, at Z. Spin–orbit coupling, which is left out, may narrow this gap. In our tests on 186 insulators with lead, pooled over methods from PBE and r²SCAN to hybrids and G₀W₀, it took 0.3 eV off the gap in the median, and up to 1.4."]}, "run_times": {"this_calculation": ["VASP, r²SCAN single point (6 atoms, 36 k-points, spin-polarised, light settings): 66 s on 4 vCPUs (AMD EPYC).", "The learned potential PET-OMat, finite-difference Hessian to precondition DFT's relaxation, 2 runs (6 atoms): 10 to 12 s each on 4 vCPUs (AMD EPYC).", "VASP, r²SCAN relaxation, 2 runs (6 atoms): 3.2 min (36 k-points, 4 steps) and 6.3 min (150 k-points, 3 steps) on 4 vCPUs (AMD EPYC).", "VASP, r²SCAN single point with band energies (6 atoms, 64 k-points, bands at 86 k-points): 4.3 min on 4 vCPUs (AMD EPYC).", "Together these used 61 vCPU-minutes."]}}